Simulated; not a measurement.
{"reaction": "SiH3(NHtBu) → SiH3 + NHtBu", "what": "Loss of NHtBu from (tert-butylamino)silane as a radical, in the gas", "ligands": {"NHtBu": "tert-butylamido"}, "about": "Each species is calculated as one uncharged molecule in vacuum, in its lowest form found, whatever its form in a real solid, liquid or vapour. Molecules are chosen to fill series, and some have never been made.", "series": ["Loss of NHtBu from MH3(NHtBu) as a radical, in the gas", "Loss of X from SiH3X as a radical, in the gas", "Loss of NHtBu from Si(NHtBu)Z3 as a radical, in the gas", "Loss of NHtBu from Si(NHtBu)ₙH₄₋ₙ as a radical, in the gas"], "method": {"program": "The DFT code, in Gaussian basis sets, with all electrons and scalar relativity (X2C).", "structures": "Shapes, conformers and spins were searched with the learned potential OrbMol-v2. The lowest few of each spin were then relaxed in PBE0-D3(BJ), which also gave the harmonic vibrations. That used x2c-TZVPPall on C and H, and the energies' basis on other atoms.", "energies": "Single points on those structures, each with a search for lower electronic states, in x2c-TZVPPall (quadruple zeta from K on) with added diffuse functions, and with no counterpoise correction. Open shells are unrestricted, and so is a singlet where that lowers it. Each species has the spin that is lowest in ωB97M-V, which is the main method. ωB97M(2) is a double hybrid.", "CCSD(T)": "On restricted Hartree–Fock orbitals, in x2c-TZVPPall, plus MP2's change on going to x2c-QZVPPall with added diffuse functions. Hf to Hg instead have cc-pwCVTZ-PP and cc-pwCVQZ-PP, with core potentials. The valence is correlated, with any shells just under it, and the rest is frozen. It isn't extrapolated to a complete basis.", "thermal_terms": "An ideal gas at 1 bar, of rigid rotors with PBE0-D3(BJ)'s unscaled harmonic vibrations. The entropy of modes under about 100 cm⁻¹ is damped by Grimme's formula. Only one conformer counts, so entropies and free energies of floppy molecules are rough. All the methods share these terms, and the spin–orbit shift.", "charges_and_bond_orders": "Intrinsic charges and spin populations come from the DFT code's own form of intrinsic atomic orbitals, and bond orders are Wiberg–Mayer indices in similar orbitals.", "spin_orbit_coupling": "Only degenerate radicals' first-order lowering is counted, from their PBE0 orbitals, or for a free atom from the DFT code's built-in PBE atom."}, "check_against_measurements": "This reaction counts as unchecked, as the check had too few cases like it. On 36 measured main-group bond enthalpies (nearly all to H, halogens or alkyls, and none of them to Ga or In), ωB97M-V is off by a mean of 10 kJ/mol (3.1%), and passes the marks that were set beforehand.", "check_of_the_search": "Of 139 random reactions that were searched again, with 2.5 times the effort and other random starts, 0 of 263 species and 2 of 32 saddles came out over 4 kJ/mol lower. The largest fall in a barrier was 41 kJ/mol (13%). The reaction enthalpies moved by a mean of 0.1 kJ/mol (0.04%). That leaves out 1 whose repeat hadn't ended.", "products_less_reactants": {"enthalpy_at_298_K_kJ_per_mol": {"ωB97M-V": 407.6, "PBE0-D3(BJ)": 384.0, "r²SCAN-D4": 370.1, "ωB97M(2)": 408.5, "CCSD(T)": 401.4}, "agreement": "The 5 values agree on its sign. They span 38 kJ/mol, or 9% of ωB97M-V's.", "its_parts_kJ_per_mol": {"ωB97M-V electronic energy": 424.2, "spin–orbit shift": 0.0, "PBE0-D3(BJ) zero-point energy": -21.5, "heating to 298 K": 4.8}, "PBE0-D3(BJ)_entropy_at_298_K_J_per_mol_K": 170, "ωB97M-V_Gibbs_energy_at_1_bar_kJ_per_mol": {"298 K": 357, "500 K": 321, "700 K": 286}, "D3(BJ)_dispersion's_part_of_PBE0's_value_kJ_per_mol": 11.2}, "the_broken_bond_in_PBE0-D3(BJ)": {"ligand": "NHtBu", "distances_Å": {"Si–N": 1.718}, "bond_order": 0.91, "relaxed_force_constant_N_per_m": 405, "ligand's_intrinsic_charge_e": -0.33, "ligand's_Bader_charge_e": -0.77, "electronic_energy_to_part_the_unrelaxed_fragments_kJ_per_mol": 407, "their_relaxation_afterwards_kJ_per_mol": {"the rest": -2, "the ligand": -6}}, "ceilings_on_the_rate": {"method": "A rough ceiling, as no path was searched: the equilibrium constant, times the rate at which the two products would rejoin if every collision of hard spheres 5 Å across did so, and at most kT/h. A barrier to rejoining, a change of spin or the need to line up makes the real rate lower, perhaps by powers of ten. It's the forward rate alone, in the high-pressure limit, so a small molecule at a reactor's pressure can be far slower, and a surface far faster. The rates aren't checked against measurements, and an error of 10 kJ/mol changes one 8-fold at 300 °C. The methods share their entropies, whose error can be tenfold too, and isn't in the spread.", "200 °C": {"log10_of_the_rate_per_s": {"ωB97M-V": -26.1, "PBE0-D3(BJ)": -23.5, "r²SCAN-D4": -22.0, "ωB97M(2)": -26.2, "CCSD(T)": -25.4}, "spread_across_methods_in_powers_of_ten": 4.2, "in_ωB97M-V": {"set_by": "the products' parting", "ΔH_kJ_per_mol": 408, "log10_of_the_prefactor_of_exp(−ΔH/RT)_per_s": 18.9}}, "300 °C": {"log10_of_the_rate_per_s": {"ωB97M-V": -18.2, "PBE0-D3(BJ)": -16.1, "r²SCAN-D4": -14.8, "ωB97M(2)": -18.3, "CCSD(T)": -17.7}, "spread_across_methods_in_powers_of_ten": 3.5, "in_ωB97M-V": {"set_by": "the products' parting", "ΔH_kJ_per_mol": 407, "log10_of_the_prefactor_of_exp(−ΔH/RT)_per_s": 18.9}}, "400 °C": {"log10_of_the_rate_per_s": {"ωB97M-V": -12.7, "PBE0-D3(BJ)": -10.9, "r²SCAN-D4": -9.8, "ωB97M(2)": -12.8, "CCSD(T)": -12.3}, "spread_across_methods_in_powers_of_ten": 3.0, "in_ωB97M-V": {"set_by": "the products' parting", "ΔH_kJ_per_mol": 406, "log10_of_the_prefactor_of_exp(−ΔH/RT)_per_s": 18.8}}}, "species": [{"species": "SiH3(NHtBu)", "name": "(tert-butylamino)silane", "formula": "C4H13NSi", "spin": "singlet", "starts_relaxed": {"by the learned potential": 24, "by DFT, until clearly higher": 2}, "in_PBE0-D3(BJ)": {"bonds_to_the_centre": [{"ligand": "H", "count": 3, "distances_Å": {"Si–H": 1.485}, "bond_order": 0.96, "relaxed_force_constant_N_per_m": 283, "ligand's_intrinsic_charge_e": -0.12}, {"ligand": "NHtBu", "count": 1, "distances_Å": {"Si–N": 1.718}, "bond_order": 0.91, "relaxed_force_constant_N_per_m": 405, "ligand's_intrinsic_charge_e": -0.33}], "angles_degrees": {"H–Si–H": [106, 109], "H–Si–N": [106, 112, 115]}, "centre's_charge_e": {"intrinsic": 0.78, "Bader": 2.83}, "dipole_moment_D": 1.35, "highest_filled_level_eV": -6.73, "orbital_gap_eV": 6.46, "zero_point_energy_kJ_per_mol": 428.8, "entropy_at_298_K_J_per_mol_K": 378, "strongest_harmonic_infrared_bands_[cm⁻¹,km/mol]": [[952, 169], [990, 127], [2163, 141], [2208, 105], [2223, 123]], "atoms_Å": "Si 0.000 0.000 0.000; H 0.059 -1.471 -0.198; H -1.410 0.459 -0.109; H 0.743 0.661 -1.115; C -0.008 2.617 1.687; C 1.007 1.578 2.145; C 2.410 2.004 1.708; C 0.958 1.452 3.663; N 0.653 0.285 1.563; H 0.007 2.736 0.600; H -1.017 2.331 1.987; H 0.222 3.589 2.124; H 2.686 2.968 2.141; H 3.149 1.266 2.027; H 2.463 2.088 0.621; H 1.663 0.690 4.009; H -0.042 1.162 3.989; H 1.225 2.395 4.144; H 1.192 -0.473 1.953"}}, {"species": "SiH3", "name": "silyl radical", "formula": "H3Si", "spin": "doublet", "⟨S²⟩_in_ωB97M-V": 0.751, "starts_relaxed": {"by the learned potential": 16, "by DFT, until clearly higher": 3}, "in_PBE0-D3(BJ)": {"bonds_to_the_centre": [{"ligand": "H", "count": 3, "distances_Å": {"Si–H": 1.485}, "bond_order": 0.98, "relaxed_force_constant_N_per_m": 282, "ligand's_intrinsic_charge_e": -0.1}], "angles_degrees": {"H–Si–H": [111]}, "centre's_charge_e": {"intrinsic": 0.3, "Bader": 2.0}, "centre's_intrinsic_spin_population": 1.01, "dipole_moment_D": 0.01, "highest_filled_level_eV": -6.4, "orbital_gap_eV": 3.84, "zero_point_energy_kJ_per_mol": 55.4, "entropy_at_298_K_J_per_mol_K": 217, "strongest_harmonic_infrared_bands_[cm⁻¹,km/mol]": [[746, 54], [925, 114], [2195, 7], [2235, 209]], "atoms_Å": "Si 0.000 0.000 0.000; H 1.078 -0.775 -0.666; H 0.330 1.447 0.047; H -0.283 -0.531 1.358"}}, {"species": "NHtBu", "name": "tert-butylaminyl radical", "formula": "C4H10N", "smiles": "CC(C)(C)[NH]", "spin": "doublet", "⟨S²⟩_in_ωB97M-V": 0.754}], "run_times": ["search over shapes, conformers and spins, with the learned potential OrbMol-v2, 3 runs (4 to 19 atoms): 11 to 44 s each on 4 vCPUs (AMD EPYC).", "PBE0-D3(BJ) relaxations and vibrations, in the DFT code (19 atoms): 97 s on 8 vCPUs (AMD EPYC).", "single points in four functionals, with PBE0's charges and bond orders, in the DFT code (19 atoms): 94 s on 8 vCPUs (AMD EPYC).", "PBE0-D3(BJ) relaxations and vibrations, in the DFT code, 2 runs (4 to 15 atoms): 10 to 48 s each on 4 vCPUs (AMD EPYC).", "single points in four functionals, with PBE0's charges and bond orders, in the DFT code, 2 runs (4 to 15 atoms): 11 to 65 s each on 4 vCPUs (AMD EPYC).", "CCSD(T) in a triple-zeta basis, and MP2 in a quadruple-zeta one, in the DFT code, 2 runs (15 to 19 atoms): 133 to 196 s each on 16 vCPUs (AMD EPYC).", "CCSD(T) in a triple-zeta basis, and MP2 in a quadruple-zeta one, in the DFT code (4 atoms): 4 s on 4 vCPUs (AMD EPYC).", "PBE0-D3(BJ) single points of the two unrelaxed fragments, in the DFT code (15 atoms): 8 s on 4 vCPUs (AMD EPYC)."]}